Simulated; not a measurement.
{"formula": "FeZrSbO6", "space_group": "P312", "property": "effective masses", "method": {"name": "r²SCAN+U without spin–orbit coupling or phonons, as the bare bands' conductivity masses, averaged over each edge's carriers at 300 K", "program": "The DFT code and BoltzTraP2 26.3.1"}, "notes": ["A carrier's mass is the harmonic mean over directions.", "The distance to the next band is the least at one k-point, among the states within 0.1 eV of the edge.", "Spin–orbit coupling on its heavy atoms can change the masses markedly.", "The moments are held in their order, which a real crystal may have lost at 300 K. Another order, even of nearly the same energy, can halve or double a heavy mass.", "These masses can depend strongly on the U, and with the same U two codes differed by a quarter in one of our tests. Real carriers in such a crystal may hop as small polarons, which are left out.", "The remaining notes are on the crystal's structure and ground state.", "In our tests on oxides, the gap in r²SCAN with a U missed measured ones by 0.5 eV on average, and was about as often too wide as too narrow.", "r²SCAN+U can choose the wrong magnetic order, or give one to a crystal that really has none."], "caution": "Some of these results are doubtful; see the notes after them.", "structure": {"cell": {"a": 5.119, "c": 4.589}, "sites": [["Fe", "1a", 0, 0, 0], ["Zr", "1d", "1/3", "2/3", 0.5], ["Sb", "1e", "2/3", "1/3", 0], ["O", "6l", 0.3395, 0.011, 0.2357]], "relaxed_in": "r²SCAN+U (U = 2.5 eV on Fe)", "starting_structure": "a calculated one, made by putting other elements into a structure from the Materials Project or the Crystallography Open Database and relaxing it with the learned potential PET-OMat"}, "values": {"electron_mass_mₑ": 4.2, "electron_masses_by_direction_mₑ": {"in the ab plane": 3.2, "along c": 12}, "electron_density_of_states_mass_mₑ": 5.4, "effective_density_of_conduction_states_at_300_K_per_cm3": 3.1e+20, "distance_to_the_next_conduction_band_of_its_spin_eV": 0.23, "hole_mass_mₑ": 3.8, "hole_masses_by_direction_mₑ": {"in the ab plane": 2.7, "along c": 16}, "hole_density_of_states_mass_mₑ": 5.0, "effective_density_of_valence_states_at_300_K_per_cm3": 2.8e+20, "distance_to_the_next_valence_band_of_its_spin_eV": 0.18}, "ground_state": {"method": "r²SCAN+U", "program": "dft", "energy_above_hull_meV_per_atom": 53, "magnetic_order": "antiferromagnetic"}, "notes_on_the_results": {"notes": ["The magnetic cell is twice as large as the crystal's primitive cell. That folds the bands, so the next band can be the same one, brought from another wavevector."], "on_the_method": {"known_error": "We have no test on magnets or on bands as narrow as its electrons' and holes', whose masses depend strongly on the functional and the U, and whose real carriers often hop as small polarons."}}, "run_times": {"this_property": ["r²SCAN+U single point with band energies, 6 runs (18 atoms, 256 k-points, spin-polarised): from 16 s (bands at 2 k-points) to 75 s (bands at 320 k-points) on 16 vCPUs (AMD EPYC), summing to 4.1 min.", "BoltzTraP2, band interpolation and Boltzmann transport (18 atoms, 16 bands, 226 irreducible k-points): 15 s on 4 vCPUs (AMD EPYC).", "Together these used 67 vCPU-minutes."]}}